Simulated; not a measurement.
{"formula": "Cs2BaNb2O7", "space_group": "C2/m", "property": "refractive index and optical absorption", "method": {"name": "r²SCAN by independent particles, moved to HSE06's gap, without excitons, local fields, phonons or spin–orbit coupling", "program": "dft", "known_error": "In our tests on 54 crystals with direct gaps over 1.2 eV, it missed the refractive index measured below the gap by 3% on average, while Abbe numbers were about a quarter too high, and absorption near the edge was often only half the measured."}, "notes": ["The onsets share the error of HSE06's gap. In our tests on 25 oxides of early transition metals to which it gave 2 to 4 eV, HSE06 missed the measured gap, mostly an edge of absorption, by 0.4 eV on average, and was usually too wide.", "Coordinates of k are in the reciprocal axes of the conventional cell.", "The remaining notes are on the crystal's structure and ground state.", "The gap in r²SCAN is typically 20 to 30% too narrow, by our tests."], "values": {"refractive_index_at_long_wavelengths": 2.05, "electronic_permittivity": 4.2, "refractive_index_at_589_nm": 2.11, "refractive_index_at_589_nm_by_polarisation": {"nearly perpendicular to the bc plane": 2.06, "along b": 2.1, "at 8° from c": 2.16}, "birefringence_at_long_wavelengths": 0.094, "birefringence_at_589_nm": 0.102, "abbe_number": 26, "onset_of_direct_absorption_at_1_per_μm_eV": 4.52, "onset_above_band_gap_eV": 1.11, "onset_of_direct_absorption_at_10_per_μm_eV": 4.81, "direct_absorption_at_589_nm_per_μm": 0, "efficiency_of_an_ideal_solar_cell_0.5_μm_thick_by_direct_absorption_percent": 0.0}, "structure": {"cell": {"a": 5.794, "b": 5.781, "c": 12.295, "beta": 103.34}, "sites": [["Cs", "4i", 0.1928, 0, 0.3811], ["Ba", "2a", 0, 0, 0], ["Nb", "4i", 0.3927, 0, 0.8217], ["O", "2b", 0, 0.5, 0], ["O", "4i", 0.3402, 0, 0.6687], ["O", "8j", 0.1741, 0.2482, 0.834]], "relaxed_in": "r²SCAN", "starting_structure": "a calculated one from the Alexandria database"}, "ground_state": {"method": "r²SCAN", "program": "dft", "energy_above_hull_meV_per_atom": 0, "magnetic_order": "none"}, "notes_on_the_results": {"notes": ["Every transition is moved up by 0.97 eV, which makes the least direct gap 3.89 eV, as in HSE06. The band gap in HSE06 is 3.42 eV, and without phonons nothing is absorbed between the two.", "The transition across r²SCAN's least direct gap, at the zone-boundary point k = (0, 0, 0.5), is weak: its Kane energy 2|p|²/m is 0.02 eV, as a mean over polarisations. That is summed over the 2 transitions within about 0.03 eV of the lowest. The first transition at that point whose mean Kane energy is 1 eV or more lies 0.67 eV higher.", "Direct absorption that is under 1 per μm, but can still matter in a thick piece, begins at the least direct gap of 3.89 eV.", "Some polarisation reaches 1 per μm at 4.09 eV, and at 4.84 eV all of them do, a spread of 0.75 eV. The first polarisation lies along b and the last perpendicular to the ab plane, 90° apart. In between, the strongest absorption falls back to 1.2 per μm, at 4.49 eV.", "Up to 11 eV, the mean ε₂, smoothed by 0.1 eV, has peaks of 6.4 at 6.5 eV and 4.4 at 9.7 eV."]}, "run_times": {"this_property": ["HSE06 single point with band energies (12 atoms, 48 k-points, bands at 3 k-points): 15 s on 16 vCPUs (AMD EPYC).", "r²SCAN single point with independent-particle optics (12 atoms, 98 k-points, 104 bands, k·p interpolation between the k-points): 59 s on 4 vCPUs (Intel Xeon).", "r²SCAN single point with independent-particle optics (12 atoms, 98 k-points, 1 k-point for the optics, 36 empty bands): 21 s on 4 vCPUs (Intel Xeon).", "Together these used 9.3 vCPU-minutes."]}}